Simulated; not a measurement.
{"formula": "V3GeN", "space_group": "Cmcm", "property": "dilute substitutional solute", "of": {"solute": "Al"}, "method": {"name": "r²SCAN supercell, relaxed in a fixed cell and corrected for its strain", "program": "dft", "known_error": "In pure non-magnetic metals, plain r²SCAN missed 22 measured heats of solution by 0.13 eV on average and up to 0.5, 32 changes of volume by 0.6 Å³ and up to 3.8, with transition metals' the worst, and 18 bindings with a vacancy by 0.07 eV and up to 0.2, and all three heats at saturation were 0.3 to 0.7 eV too high; no compound was checked."}, "notes": ["One atom of Al took the place of one of Ge or V or N in a supercell of 80 atoms that repeats every 9.8 Å, and the atoms were relaxed in the fixed cell. Each of four unlike sites was calculated.", "An element's sites are numbered in the order in which the structure lists them."], "caution": "Some of these results are doubtful; see the notes after them.", "structure": {"cell": {"a": 3.031, "b": 10.037, "c": 7.709}, "sites": [["V", "4c", 0, 0.0359, 0.25], ["V", "8f", 0, 0.3734, 0.0459], ["Ge", "4c", 0, 0.7421, 0.25], ["N", "4a", 0, 0, 0]], "relaxed_in": "r²SCAN", "starting_structure": "a calculated one from the Materials Project"}, "values": {"heat_of_solution_from_its_element_eV": null, "heat_of_solution_at_saturation_eV": null, "change_of_volume_Å3_per_solute_atom": null}, "ground_state": {"method": "r²SCAN", "program": "dft", "energy_above_hull_meV_per_atom": 15, "magnetic_order": "none"}, "notes_on_the_results": {"notes": ["With the Al on V1, a check fails. It changes the moments of atoms over 5.1 Å away by up to 0.3 μB, so the supercell has left the crystal's magnetic state. So the numbers below are only as calculated, and none counts as a value.", "Its heat of solution on Ge is 0.11 eV, counted from fcc Al (space group Fm-3m). That is for the growth of the host that favours the solute most, with a chemical potential, counted from the element at 0 K, of −0.23 eV for Ge, in equilibrium with solid VN from the Materials Project, solid V₂N from the Materials Project and solid V₁₀Ge₆N (structure by analogy). The heat would be 0.60 eV on V1, 0.73 eV on V2 and 4.32 eV on N, in the growth that favours each. At saturation the heat on Ge is 1.24 eV, with chemical potentials, counted from the elements at 0 K, of −1.12 eV for Al and −0.23 eV for Ge, in equilibrium with solid VN from the Materials Project, solid V₂N from the Materials Project, solid V₁₀Ge₆N (structure by analogy) and solid AlN from the Materials Project. That heat depends on how stable solid V₁₀Ge₆N really is, for which only a predicted structure was used. The higher the heat at saturation, the less dissolves.", "With the Al on Ge, relaxing moves the nearest atoms: 9 V by between 0.13 Å inwards and 0.15 Å outwards; 2 Ge by 0.01 to 0.16 Å inwards. The Al ends 0.09 Å off the site, and as nearest neighbours has 9 V at 2.54 to 2.81 Å and 2 Ge at 2.78 to 3.12 Å. By the cell's stress and the host's bulk modulus, each atom of Al would swell the crystal by 0.5 Å³, or 5% of a mean atom's volume. The solute is set against the supercell relaxed without it, which lies 0.11 eV under the undistorted crystal. This state has no moments, and no run started with one on the solute.", "On V2 the Al would change the volume by +1.1 Å³, and has 2 N at 1.96 Å.", "With the Al on N, a check fails. It changes the moments of atoms over 5.1 Å away by up to 0.6 μB, so the supercell has left the crystal's magnetic state. That bears only on a much dearer site's figure.", "No site between the atoms was calculated. Each cell was relaxed again after the Al had been pushed 0.3 Å off its place, so that no symmetry could hold it. That lowered the cell's energy by 0.04 eV for the lone Al on Ge, 0.13 eV for the lone Al on V1 and 0.39 eV for the lone Al on N, and the results above are for those forms. A lower form may still have been missed. Zero-point motion and the entropy of vibrations are left out."]}, "run_times": {"this_property": ["Choice of a supercell: 2 s on 16 vCPUs (AMD EPYC).", "r²SCAN single point (10 atoms, 1,200 k-points): 4 s on one H100 GPU.", "r²SCAN single point, 22 runs: from 57 s (10 atoms, 1,200 k-points) to 31 min (80 atoms, 150 k-points, spin-polarised) on 16 vCPUs (Intel Xeon), summing to 4.0 h.", "r²SCAN relaxation in a fixed cell, 18 runs (80 atoms, 3×3×3 k-mesh): from 53 s (5 steps) to 27 min (spin-polarised, 7 steps) on 16 vCPUs (Intel Xeon), summing to 1.7 h.", "Together these used 92 vCPU-hours and 4 s of an H100.", "Its runs, timed or not, include those on the perfect crystal, but not any shared ones behind its elements' energies and its competing phases."]}}